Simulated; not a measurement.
{"formula": "YRh4CuGa2", "space_group": "P4/mmm", "property": "relaxed structure and formation energy", "method": {"name": "r²SCAN", "program": "dft", "known_error": "On alloys and other crystals with few anions or none in our tests, it missed measured formation enthalpies by 0.05 eV per atom and volumes by 1.5% on average. Its competing phases and elements may have used any of our builds. Put on one zero, their energies agreed within 0.13 meV per atom in nine of ten, but about one magnetic run in fifty ended in another state."}, "notes": ["A learned potential took the relaxation's first steps, and DFT finished it. No distortion of lower symmetry was looked for, except any that an order of spins or orbitals brings, so the crystal may be unstable against one.", "The hull is built from a list of measured and predicted phases of these elements, in the same method. Most of those were relaxed by a learned potential and then loosely by DFT, which in a few left the potential's cell as it was.", "In our tests the cohesive energies of 22 transition metals missed by 0.4 eV per atom on average, and a compound carries its elements' errors in proportion.", "The states at the Fermi level are averaged over about 0.1 eV.", "A label such as Ga1 counts that element's sites, in the structure's order.", "The formation energy is relative to hcp Y (ferromagnetic in r²SCAN, unlike the real metal; the moments lower that metal by about 40 meV per Y atom), fcc Rh, fcc Cu and α-Ga.", "Our list of phases has no other structure of this formula, so none was compared."], "structure": {"cell": {"a": 4.342, "c": 6.239}, "sites": [["Y", "1a", 0, 0, 0], ["Rh", "4i", 0, 0.5, 0.2728], ["Cu", "1d", 0.5, 0.5, 0.5], ["Ga", "1b", 0, 0, 0.5], ["Ga", "1c", 0.5, 0.5, 0]], "relaxed_in": "r²SCAN", "before_relaxation": {"source": "a calculated one from the Open Quantum Materials Database", "space_group": "P4/mmm", "cell": {"a": 4.389, "c": 6.293}, "sites": [["Y", "1a", 0, 0, 0], ["Rh", "4i", 0, 0.5, 0.2723], ["Cu", "1d", 0.5, 0.5, 0.5], ["Ga", "1b", 0, 0, 0.5], ["Ga", "1c", 0.5, 0.5, 0]]}}, "values": {"formation_energy_eV_per_atom": -0.632, "energy_above_hull_meV_per_atom": 51, "cohesive_energy_eV_per_atom": 5.06, "band_gap_eV": 0.0, "states_at_fermi_level_per_eV_per_atom": 0.4, "unenhanced_sommerfeld_coefficient_mJ_per_K2_per_mol_of_atoms": 0.94, "density_g_per_cm3": 9.93, "volume_Å3_per_atom": 14.7, "magnetic_order": "none", "dimensions_of_bonding": 3, "is_polar": false, "nearest_neighbours_Å": {"Rh–Cu": 2.59, "Rh–Ga": 2.59, "Y–Rh": 2.76}, "neighbours": {"Y": "8 Rh at 2.76 Å and 6 Ga (4 at 3.07 and 2 at 3.12 Å)", "Rh": "2 Cu at 2.59 Å, 4 Ga (2 at 2.59 and 2 at 2.76 Å), 2 Y at 2.76 Å and 5 Rh (1 at 2.84 and 4 at 3.07 Å)", "Cu": "8 Rh at 2.59 Å and 6 Ga (4 at 3.07 and 2 at 3.12 Å)", "Ga1": "8 Rh at 2.59 Å, 4 Cu at 3.07 Å and 2 Y at 3.12 Å", "Ga2": "8 Rh at 2.76 Å, 4 Y at 3.07 Å and 2 Cu at 3.12 Å"}, "lowest_mixture_of_other_formulas": [{"formula": "Rh4CuGa3", "space_group": "R-3m", "share_of_atoms": 0.471, "formation_energy_eV_per_atom": -0.626, "structure_is_by_analogy": true}, {"formula": "Y4Rh9Ga5", "space_group": "R-3m", "share_of_atoms": 0.265, "formation_energy_eV_per_atom": -0.886, "structure_is_by_analogy": true}, {"formula": "YRh2", "space_group": "Fd-3m", "share_of_atoms": 0.199, "formation_energy_eV_per_atom": -0.774, "structure_is_from": "the Materials Project"}, {"formula": "Cu", "share_of_atoms": 0.066}], "energy_above_that_mixture_meV_per_atom": 51}, "notes_on_the_results": {"notes": ["No lower state came from starting with parallel spins."]}, "run_times": {"relaxation_and_ground_state": ["The learned potential PET-MAD, first guess at the structure, which DFT may not use (8 atoms): 11 s on 4 vCPUs (AMD EPYC).", "r²SCAN single point, 5 runs (8 atoms): from 7 s (256 k-points, light settings) to 14 s (720 k-points) on 4 vCPUs (AMD EPYC), summing to 50 s.", "r²SCAN relaxation (8 atoms, 288 k-points, 5 steps): 15 s on 4 vCPUs (AMD EPYC).", "r²SCAN relaxation (8 atoms, 720 k-points, 4 steps): 8 s on 16 vCPUs (AMD EPYC).", "r²SCAN single point with band energies (8 atoms, 392 k-points, bands at 186 k-points): 18 s on 4 vCPUs (AMD EPYC).", "Together these used 8.4 vCPU-minutes."]}}